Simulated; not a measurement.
{"formula": "K3PdH3", "space_group": "P4_2/mnm", "property": "refractive index and optical absorption", "method": {"name": "r²SCAN by independent particles, moved to HSE06's gap, without excitons, local fields, phonons or spin–orbit coupling", "program": "dft", "known_error": "In our tests on 54 crystals with direct gaps over 1.2 eV, it missed the refractive index measured below the gap by 3% on average, while Abbe numbers were about a quarter too high, and absorption near the edge was often only half the measured."}, "notes": ["The onsets share the error of HSE06's gap. In our tests on nine compounds of Pd, Pt or Ir without moments, none an oxide, fluoride or chloride, HSE06 missed the measured gap by 0.3 eV on average, either way.", "The remaining notes are on the crystal's structure and ground state.", "The gap in r²SCAN is typically 20 to 30% too narrow, by our tests."], "values": {"refractive_index_at_long_wavelengths": 1.94, "electronic_permittivity": 3.75, "refractive_index_at_589_nm": 2.15, "refractive_index_at_589_nm_by_polarisation": {"across c": 2.1, "along c": 2.25}, "birefringence_at_long_wavelengths": 0.053, "birefringence_at_589_nm": 0.148, "abbe_number": null, "onset_of_direct_absorption_at_1_per_μm_eV": 2.58, "onset_above_band_gap_eV": 0.09, "onset_of_direct_absorption_at_10_per_μm_eV": 2.74, "direct_absorption_at_589_nm_per_μm": 0, "efficiency_of_an_ideal_solar_cell_0.5_μm_thick_by_direct_absorption_percent": 10.7}, "structure": {"cell": {"a": 10.744, "c": 10.26}, "sites": [["K", "4f", 0.2063, 0.2063, 0], ["K", "4g", 0.2045, 0.7955, 0], ["K", "16k", -0.0042, 0.2502, 0.2899], ["Pd", "2a", 0, 0, 0], ["Pd", "2b", 0, 0, 0.5], ["Pd", "4c", 0, 0.5, 0], ["H", "4e", 0, 0, 0.1636], ["H", "4f", 0.3897, 0.3897, 0], ["H", "8i", -0.0005, 0.3451, 0], ["H", "8j", 0.245, 0.245, 0.2553]], "relaxed_in": "r²SCAN", "starting_structure": "a measured one, of the deuterated compound, from the Crystallography Open Database"}, "ground_state": {"method": "r²SCAN", "program": "dft", "energy_above_hull_meV_per_atom": 12, "magnetic_order": "none"}, "notes_on_the_results": {"notes": ["Every transition is moved up by 0.42 eV, which makes the least direct gap 2.49 eV, as in HSE06. That is also its band gap.", "The transition across r²SCAN's least direct gap, at Γ, is forbidden or nearly so: its Kane energy 2|p|²/m is under 0.01 eV. The first transition at that point whose mean Kane energy is 1 eV or more lies 0.09 eV higher.", "Some polarisation reaches 1 per μm at 2.56 eV, and at 2.67 eV all of them do, a spread of 0.11 eV. By axis, it is first reached at 2.67 eV across c and 2.56 eV along c.", "Up to 9 eV, the mean ε₂, smoothed by 0.1 eV, has peaks of 3.7 at 3.2 eV, 5.1 at 4.0 eV and 2.8 at 7.9 eV.", "The mean index rises by 0.3668 from 656 to 486 nm, for an Abbe number of 3.1, which doesn't count, since the crystal absorbs at or near those wavelengths.", "Sunlight (AM1.5G) offers 6.3 mA/cm² above the band gap of 2.49 eV, of which a film 500 nm thick on a mirror, with no reflection at its front, absorbs 5.3. With only the radiative loss of a perfect absorber with that gap, a film's efficiency would be 10.7%."]}, "run_times": {"this_property": ["HSE06 single point with band energies (56 atoms, 4 k-points, bands at 4 k-points): 42 s on 32 vCPUs (AMD EPYC).", "r²SCAN single point with independent-particle optics (56 atoms, 3×3×3 k-mesh, 455 bands, k·p interpolation between the k-points): 91 s on 16 vCPUs (AMD EPYC).", "r²SCAN single point with independent-particle optics (56 atoms, 3×3×3 k-mesh, 1 k-point for the optics, 130 empty bands): 41 s on 16 vCPUs (AMD EPYC).", "Together these used 58 vCPU-minutes."]}}